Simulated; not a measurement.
{"film": "Rh", "face": "Rh(111)", "precursor": "Rh(EtCp)(cod)", "co_reactants": ["O2", "H2"], "abbreviations": {"EtCpH": "1-ethylcyclopentadiene, C7H10", "EtCp": "ethylcyclopentadienyl, C7H9", "cod": "1,5-cyclooctadiene, C8H12"}, "about": "A calculated cycle of thermal atomic layer deposition (ALD), in growth on one face of the film itself, so it says nothing of nucleation on another material. Its values are calculated, and use a measurement only where they say so. The precursor and the process may never have been tried, and volatility wasn't calculated. * marks an adsorbed species, (g) a gas and (s) a solid. Formulas show which atoms are joined, and no multiple bonds.", "caveat": "In rev-vdW-DF2's tests of this slab with Cl, CO and an adatom, a finer k-mesh than the energies' moved an energy of adsorption by up to 0.01 eV (0.6%), a wider cell (where the site was the same) by 0.04 eV (2.1%), and more held layers by 0.06 eV (3.0%), where the percentages are of those energies' mean size. The clean slab has no moment in rev-vdW-DF2, but r²SCAN+rVV10 has a magnetic state that is 3 meV an atom lower, which isn't used.", "series": ["Thermal ALD on Rh(111) with O2 and then H2, in which the metal's precursor changes", "Thermal ALD on Rh(111) from Rh(EtCp)(cod), in which the co-reactant changes", "Thermal ALD from Rh(EtCp)(cod) and O2 and then H2, in which the film or its face changes"], "conditions": "Rh(EtCp)(cod) at 10 Pa for 2 s, then O2 at 100 Pa for 10 s, then H2 at 100 Pa for 10 s, each followed by 5 s in vacuum.", "method": {"slab": "The slab was cut from the crystal at rev-vdW-DF2's lattice (a = 3.811 Å), and is 6.6 Å thick, with its lowest 50% of atoms held.", "dft": "Plane-wave PAW DFT in our DFT code. Each adsorbed fragment and each step was calculated alone on a slab about 11 to 14 Å wide. Learned potentials proposed poses and paths, and rev-vdW-DF2 gave the structures and the adsorbates' harmonic vibrations. r²SCAN+rVV10, optB88-vdW and RPBE are single points on those. optB88-vdW is close kin to rev-vdW-DF2, so their agreement shows little. RPBE has no dispersion, and can leave a molecule unbound on those structures, which acts as a false barrier to its landing, so its kinetics means little for bulky precursors.", "network": "The steps were listed by rule: the loss of each ligand, the scissions of small fragments, chosen transfers of H and of ligands, and the ways to volatile products. A step outside that list may be faster. A metal complex or silane that any of our cycles doses is taken only in the pose in which it lands, even where a step makes it on the face. Some have a form that is lower by 0.2 to about 2 eV, so such a step can be far too slow. A larger ligand breaks down only by the one or two routes that a rough search with the learned potential PET-MAD found easiest, and takes H in one order. That choice matters: for one Ru precursor, adding other cycles' carbon fragments cut the growth 7 to 600 times, and the precursor's own deposition thousands of times.", "rates": "Harmonic transition-state theory, on the adsorbates' own modes less a saddle's lowest, with those under 50 cm⁻¹ raised to that, and ideal gases with their full entropy. There's no tunnelling, and equivalent paths count once. Diffusion and a molecule's landing in its adsorbed state are assumed to have no barrier. An atom joins or leaves a solid, with no barrier, as a bare adatom. On a flat face a lone one usually lies well above the solid, so the last ligand may leave more easily at a real step or island. A metal atom can also do so with one of the face's O, as at a kink, and in a further run with one halogen. Either can give etching, which may or may not be real. Where DFT's layers of a compound film's own elements, or of Al or Zn, gather into islands, atoms also pass straight between those and the solids, which can speed etching as well as growth, though a step's values are a lone adatom's. Other atoms first have to leave theirs.", "simulation": "Our own mean-field rate equations, with 15 sites a nm² and nothing fitted to measurements, ran from the clean face for up to 100 cycles. Residues can go on building up for thousands, so even a growth that isn't marked as still changing may later fall, or stop. By-products never return, one with a metal, Si or B but no C or H leaves no faster than its vapour pressure in that functional allows (where it isn't also a reactant, and the calculated solids and 100 Pa of O2 can make it up; RPBE's is often many powers of ten above the others', and can give false etching), and the face keeps its structure. In a cycle, residues stay on top and block the face, and a solid that their chemical potentials favour is only noted. The precursor was also run by itself, on the steps that all its cycles on this face share, and once more with its metal's carbides, nitrides, oxides and phosphides free to grow and one atomic layer of the film within reach. Any carbon of its own can also become graphite, with no barrier, in a third such run, and in no other. In those three its own O, and its N except on a nitride, are crowded as its other fragments are. No other solid has a surface of its own, so the model can miss the growth of an oxide that ends a real window. The cycles ended sooner only where they repeated exactly, or were very slow to integrate. Any others are marked as still changing if their deposit varied by over 5% plus 0.005 atoms a nm² in the last 30, unless they swing. A swing's mean can depend on the time steps. Bare foreign adatoms that are under 1e-20 a site name no solid, unless the face also holds islands of them, or bare carbon chains.", "crowding": "A fragment's binding weakens as in DFT's layers of it, or of one with the same two or more atoms other than H, and steeply beyond the densest, which a small cell can make too sharp for a large ligand. Any other, and NH3, is raised by the layer's spreading pressure times its van der Waals footprint, and if it's volatile by at most its binding. Any attraction in DFT's layers is left out, unless single atoms gather into islands. A gas with a calculated vapour pressure counts as volatile above 1e-4 Pa, a sharp switch that can itself start or stop the growth. Only this cycle's own layers lend their curves, so another cycle on this face may crowd the same fragment differently. A molecule that may lie on top of the layer takes almost no room, so one that evaporates slowly can pile up past a layer. A metal complex's saddle is raised as its reactants are, and any other by the mean of its two sides. There are no hydrogen bonds between unlike species, so NH3 and H2O are hindered too much. In 5678 of our rev-vdW-DF2 calculations of a fragment or a saddle in a layer of another, made after this rule was chosen, the mean rise was 0.52 eV, and 0.80 eV by this rule, whose mean error was 0.50 eV (77% of the rises' mean size). 40% of those layers were of O, CO, Cl or F, and 75% on pure metals. A full layer can jam, since a step's products need their whole size in it, which can give a false lack of growth. Growth can be very sensitive to those sizes: making one residue 7% smaller cut one cycle's a hundredfold, and giving fragments that differ only in H their own sizes, in place of one, moved some onsets by over 200 K, in several functionals alike. The model also assumes that H crowds only H, that bare metal atoms crowd only each other, that a co-reactant's own O, N, halogen, Si, B, Al or Zn species crowd only each other (but for O beside a halide or oxide precursor), and that all the rest crowd each other. In DFT's layers those groups do crowd each other. The assumption stands in for a real layer's defects and for reactions on top of it, so the groups' amounts can add up to more than a real face holds. One further run has a single group. Where a layer was calculated in two cells, and its lone fragment binds more strongly in the wider one than in the narrower, that gain is left out, as is any smaller repulsion."}, "checks_against_measurements": ["This model missed our pass mark against published processes (70% of each outcome right, and temperatures within 50 K, better than guessing their median and 75% in order). So did an earlier version, whose cases guided its changes. It ran at its own doses, on flat faces, and is fitted to no case, but wasn't built blind to any. Growth counted, self-limited or not, at any temperature that the paper tried, unless one foreign solid stayed favoured. The figures are rev-vdW-DF2's. Its new cases are too few for a pass. Of 6 processes that grew the metal, it grew it in 3, but all of those are just old cases with one more dose. In 6 that grew an oxide or a nitride, it grew no metal, but nothing else either. For 7 precursors, its temperatures of decomposition were a mean 219 K from the published ones (42% of the absolute temperature; +162 K with its sign), or 120 K (23%; +40 K) if their carbon can become graphite, against 85 K for guessing their median. Many of the published ones are only upper bounds, and one is disputed. On the old cases, which are no test of the changes, it grew the metal in 19 of the 24 that did (RPBE in 4, and rev-vdW-DF2 in 2 if every adsorbate crowds every other), and wrongly in 3 of the 11 that didn't. It was off by 78 K (16%; +58 K) in 18 lowest reported temperatures of growth, against 47 K for guessing, and by 267 K (50%; +255 K) in 8 of decomposition, or 126 K (24%; +37 K) with graphite, against 86 K. Temperatures outside 50 to 650 °C count as those ends, and without graphite 9 of the 15 precursors didn't decompose below 650 °C. Most of the processes that grew the metal burn the ligands of Ru, Rh or Ir, and none confirms the model's growth from a chloride, or of a silicide or an aluminide.", "Against the tabulated enthalpies of 26 whole reactions of 12 precursors (halides, carbonyls and RuO₄), for each molecule of precursor, the mean absolute error was 1.57 eV (47% of the mean size) in rev-vdW-DF2, 1.59 (47%) in r²SCAN+rVV10, 1.94 (57%) in optB88-vdW and 1.76 (52%) in RPBE. Every one was too far uphill in every method, so the methods' spread doesn't show this error. VASP repeated three of them in all but RPBE, and was a further 0.05 to 0.36 eV uphill (2% to 13% of the error). In rev-vdW-DF2, 93 differences between them of over 0.3 eV (5.1 on average) were 15% off, and 95% had the right sign. So rev-vdW-DF2 missed our pass mark (0.5 eV and 15%). For 3 that burn two precursors' ligands, the mean absolute error was 5.53 eV (8.9% of the mean size) in rev-vdW-DF2, 4.46 (7.1%) in r²SCAN+rVV10, 5.67 (9.1%) in optB88-vdW and 4.88 (7.8%) in RPBE. So rev-vdW-DF2 missed our pass mark (the same).", "Against 15 barriers of small molecules on Ru, Rh, Ir and NiAl, derived from measurements (three are those of functionals that match molecular beams, one of them RPBE), the mean absolute error was 0.41 eV (46% of the mean size) in rev-vdW-DF2, 0.50 (55%) in r²SCAN+rVV10, 0.35 (39%) in optB88-vdW and 0.16 (18%) in RPBE. On average rev-vdW-DF2 put the 7 from the gas 0.56 eV (77%) too low, the 5 splittings on the surface 0.29 eV (31%) too low and the 3 recombinations 0.28 eV (22%) too high. In rev-vdW-DF2, 29 differences between them of over 0.2 eV (0.87 on average) were 58% off, and 86% had the right sign. So rev-vdW-DF2 missed our pass mark (0.2 eV and 25%, with differences under 50% off and 85% right in sign). RPBE met it. Trends between faces are barely tested. No measured case had a halogen, a precursor or a large ligand, or was on Mo or a silicide.", "Against 9 binding energies of H, O and small molecules on Ru, Rh and Ir, derived from measurements, the mean absolute error was 0.33 eV (29% of the mean size) in rev-vdW-DF2, 0.49 (43%) in r²SCAN+rVV10, 0.33 (29%) in optB88-vdW and 0.29 (25%) in RPBE. In rev-vdW-DF2, all of them were too strong. RPBE's error is mostly that of NH₃ and two alkanes, which it binds too weakly or not at all. In rev-vdW-DF2, 7 differences between them of over 0.2 eV (0.61 on average) were 25% off, and 100% had the right sign. So rev-vdW-DF2 missed our pass mark (0.2 eV and 25%, with differences under 50% off and 85% right in sign). Trends between faces are barely tested. No measured case had a halogen, a precursor or a large ligand, or was on Mo or a compound."], "this_network": {"fragments": 127, "steps": {"with a saddle": 217, "with an estimated top": 6, "left out for want of a value": 2}, "layers": 12, "left_out": ["Rh(EtCp)(cod)* + O* → Rh(EtCp)* + cyclo[CH(O)CH2CH2CHCHCH2CH2CH]*", "CH2* + O* → CH* + OH*"]}, "how_steps_are_given": "Each functional's list is the reaction energy and the barrier (electronic, in eV), and log10 of the rate constant per second at 200, 300 and 400 °C. All are for the bare face, and count from reactants that lie apart, so crowding changes them. A rate is the constant times each reactant's coverage, and a landing's is for one site at its dose's pressure. The bonds and the prefactor are rev-vdW-DF2's, and the prefactor goes with the electronic barrier at 300 °C. The lists of fastest steps rank only scissions, chosen transfers and desorption, and not additions or most other reverse steps, which may be faster.", "cycle": {"simulation": "rev-vdW-DF2's at 275 °C", "outcome": "self-limited growth", "its last cycle's balance for each Rh atom, to two figures, without traces but with side reactions, which an endless supply of gas can make huge": "Rh(EtCp)(cod)(g) + 3.2 H2(g) + 22 O2(g) → Rh(s) + 15 CO2(g) + 14 H2O(g)", "route": "One closed route along that cycle's net flows, for one unit of Rh. Others run beside it, so its net reaction needn't be the balance. On balance this route takes up no H2.", "net": {"reaction": "Rh(EtCp)(cod)(g) + 81/4 O2(g) → Rh(s) + 15 CO2(g) + 21/2 H2O(g)", "electronic energy, and free energy at 200, 300 and 400 °C with each gas at 1 bar, in eV": {"rev-vdW-DF2": [-83.48, -85.79, -86.37, -86.95], "r²SCAN+rVV10": [-82.59, -84.91, -85.48, -86.07], "optB88-vdW": [-83.5, -85.81, -86.39, -86.97], "RPBE": [-82.68, -84.99, -85.57, -86.15]}, "agreement": "The functionals agree on the sign at 300 °C, where they differ by up to 0.91 eV, or 1% of its mean size.", "by_other_methods": {"about": "Enthalpy at 298 K, partly from measurement. The gases and the solid's free atoms are in each method, in Gaussians, with rev-vdW-DF2's vibrations. The atoms condense by their elements' measured enthalpies of sublimation (CRC Handbook, 2000), and a compound forms from its elements in rev-vdW-DF2. It has no spin–orbit coupling, whose lowering of a heavy atom would put deposition further downhill. No rate or simulation uses it. Against the tabulated enthalpies of 12 reductions of gaseous halides and oxides by H₂, the mean absolute error was 0.46 eV (20% of the mean size) in ωB97M-V, 0.55 (23%) in ωB97M(2) and 0.35 (15%) in CCSD(T). So ωB97M-V missed our pass mark (0.5 eV and 15%). On the 26 reactions by which the slabs' methods were checked, the mean absolute error was 0.72 eV (21% of the mean size) in ωB97M-V, 0.85 (25%) in ωB97M(2) and 0.32 (9.4%) in CCSD(T). On the 3 that burn ligands, the mean absolute error was 1.68 eV (2.7% of the mean size) in ωB97M-V, 1.68 (2.7%) in ωB97M(2) and 0.32 (2.1%) in CCSD(T) (on the 1 that gave a value). No scored case had Rh or Ir.", "enthalpy_at_25_°C_eV": {"CCSD(T)": -88.54, "ωB97M-V": -87.37, "ωB97M(2)": -87.08}}}, "doses": [{"dose": "Rh(EtCp)(cod)", "sum": "Rh(EtCp)(cod)(g) → Rh(s) + CCHCHCHCCHCHC* + CCHCHCHCCHC* + 6 H2(g)", "steps": [{"step": "Rh(EtCp)(cod)(g) → Rh(EtCp)(cod)*", "rev-vdW-DF2": [-1.56, 0.0, 3.7, 3.6, 3.6], "r²SCAN+rVV10": [-1.96, 0.0, 3.7, 3.6, 3.6], "optB88-vdW": [-1.63, 0.0, 3.7, 3.6, 3.6], "RPBE": [0.37, 0.37, -5.2, -4.4, -3.8]}, {"step": "Rh(EtCp)(cod)* → Rh(cyclo[C(CHCH3)CHCHCHCH])(cod)* + H*", "rev-vdW-DF2": [-1.87, 0.33, 10.4, 10.8, 11.1], "r²SCAN+rVV10": [-2.1, 0.25, 11.3, 11.5, 11.7], "optB88-vdW": [-1.77, 0.48, 8.8, 9.5, 10.0], "RPBE": [-0.56, 0.69, 6.6, 7.6, 8.4], "bonds_at_the_saddle": "C–H 1.43 Å", "log10_prefactor": 13.7}, {"step": "Rh(cyclo[C(CHCH3)CHCHCHCH])(cod)* → Rh(cod)* + cyclo[C(CHCH3)CHCHCHCH]*", "rev-vdW-DF2": [-0.7, 0.05, 12.8, 12.9, 12.9], "r²SCAN+rVV10": [-0.78, 0.04, 12.9, 13.0, 13.0], "optB88-vdW": [-0.7, 0.05, 12.8, 12.9, 13.0], "RPBE": [-1.11, 0.03, 13.0, 13.1, 13.1], "bonds_at_the_saddle": "Rh–C 2.34 Å", "log10_prefactor": 13.3}, {"step": "Rh(cod)* → Rh(cyclo[CH2CH2CHCHCH2CHCHCH])* + H*", "rev-vdW-DF2": [0.12, 0.98, 3.3, 4.9, 6.0], "r²SCAN+rVV10": [0.09, 0.9, 4.1, 5.5, 6.6], "optB88-vdW": [0.18, 1.06, 2.4, 4.2, 5.4], "RPBE": [0.2, 1.36, -0.8, 1.5, 3.2], "bonds_at_the_saddle": "C–H 1.18 Å", "log10_prefactor": 13.5}, {"step": "Rh(cyclo[CH2CH2CHCHCH2CHCHCH])* → Rh* + cyclo[CH2CH2CHCHCH2CHCHCH]*", "note": "Its top is the highest of several saddles.", "rev-vdW-DF2": [0.19, 1.14, 1.4, 3.3, 4.5], "r²SCAN+rVV10": [-0.02, 1.01, 2.8, 4.4, 5.5], "optB88-vdW": [0.3, 1.21, 0.6, 2.6, 4.0], "RPBE": [1.02, 1.96, -7.3, -4.0, -1.6], "bonds_at_the_saddle": "Rh–C 2.02 Å", "log10_prefactor": 13.3}, {"step": "cyclo[CH2CH2CHCHCH2CHCHCH]* → cyclo[CH2CHCHCHCH2CHCHCH]* + H*", "rev-vdW-DF2": [-0.43, 0.4, 9.9, 10.5, 10.9], "r²SCAN+rVV10": [-0.5, 0.38, 10.1, 10.6, 11.0], "optB88-vdW": [-0.34, 0.5, 8.9, 9.6, 10.2], "RPBE": [-0.25, 0.55, 8.4, 9.2, 9.8], "bonds_at_the_saddle": "C–H 1.48 Å", "log10_prefactor": 14.0}, {"step": "cyclo[CH2CHCHCHCH2CHCHCH]* → cyclo[CCHCH2CHCHCHCH2CH]* + H*", "rev-vdW-DF2": [0.06, 0.55, 8.6, 9.4, 10.0], "r²SCAN+rVV10": [0.03, 0.55, 8.5, 9.3, 9.9], "optB88-vdW": [0.13, 0.62, 7.8, 8.7, 9.4], "RPBE": [0.11, 0.61, 7.9, 8.8, 9.5], "bonds_at_the_saddle": "C–H 1.62 Å", "log10_prefactor": 14.2}, {"step": "cyclo[CCHCH2CHCHCHCH2CH]* → cyclo[CCCH2CHCHCHCH2CH]* + H*", "rev-vdW-DF2": [-0.12, 0.45, 9.4, 10.1, 10.5], "r²SCAN+rVV10": [-0.14, 0.46, 9.3, 10.0, 10.4], "optB88-vdW": [-0.06, 0.51, 8.8, 9.5, 10.1], "RPBE": [-0.08, 0.5, 8.9, 9.6, 10.1], "bonds_at_the_saddle": "C–H 1.57 Å", "log10_prefactor": 14.0}, {"step": "cyclo[CCCH2CHCHCHCH2CH]* → cyclo[CCCH2CHCHCCH2CH]* + H*", "rev-vdW-DF2": [-0.08, 0.58, 8.2, 9.0, 9.6], "r²SCAN+rVV10": [-0.11, 0.59, 8.0, 8.9, 9.5], "optB88-vdW": [0.08, 0.73, 6.6, 7.7, 8.5], "RPBE": [0.13, 0.79, 6.0, 7.2, 8.1], "bonds_at_the_saddle": "C–H 1.52 Å", "log10_prefactor": 14.1}, {"step": "cyclo[CCCH2CHCHCCH2CH]* → cyclo[CCCH2CHCHCCHCH]* + H*", "rev-vdW-DF2": [-0.29, 0.53, 9.0, 9.7, 10.3], "r²SCAN+rVV10": [-0.36, 0.49, 9.4, 10.1, 10.6], "optB88-vdW": [-0.18, 0.66, 7.6, 8.6, 9.3], "RPBE": [-0.19, 0.64, 7.9, 8.8, 9.5], "bonds_at_the_saddle": "C–H 1.49 Å", "log10_prefactor": 14.4}, {"step": "cyclo[CCCH2CHCHCCHCH]* → cyclo[CCCHCHCCHCHCH]* + H*", "rev-vdW-DF2": [-0.32, 0.69, 7.0, 8.1, 8.8], "r²SCAN+rVV10": [-0.42, 0.64, 7.4, 8.4, 9.2], "optB88-vdW": [-0.28, 0.76, 6.1, 7.4, 8.3], "RPBE": [-0.28, 0.75, 6.2, 7.5, 8.3], "bonds_at_the_saddle": "C–H 1.48 Å", "log10_prefactor": 14.1}, {"step": "cyclo[CCCHCHCCHCHCH]* → CCHCHCHCCHCHC*", "rev-vdW-DF2": [-0.56, 0.98, 3.1, 4.8, 6.1], "r²SCAN+rVV10": [-0.74, 0.96, 3.2, 4.9, 6.2], "optB88-vdW": [-0.52, 1.02, 2.5, 4.4, 5.7], "RPBE": [-0.53, 1.0, 2.8, 4.6, 5.9], "bonds_at_the_saddle": "C–C 1.95 Å", "log10_prefactor": 13.4}, {"step": "cyclo[C(CHCH3)CHCHCHCH]* → cyclo[C(CHCH2)CHCHCHCH]* + H*", "rev-vdW-DF2": [-0.15, 0.6, 7.4, 8.3, 9.0], "r²SCAN+rVV10": [-0.24, 0.57, 7.7, 8.6, 9.2], "optB88-vdW": [-0.04, 0.71, 6.2, 7.4, 8.2], "RPBE": [0.04, 0.75, 5.9, 7.1, 7.9], "bonds_at_the_saddle": "C–H 1.34 Å", "log10_prefactor": 13.6}, {"step": "cyclo[C(CHCH2)CHCHCHCH]* → cyclo[C(CHCH)CHCHCHCH]* + H*", "rev-vdW-DF2": [0.0, 0.54, 8.7, 9.5, 10.0], "r²SCAN+rVV10": [-0.07, 0.51, 9.0, 9.7, 10.2], "optB88-vdW": [0.11, 0.64, 7.6, 8.5, 9.2], "RPBE": [0.12, 0.66, 7.4, 8.4, 9.1], "bonds_at_the_saddle": "C–H 1.61 Å", "log10_prefactor": 14.2}, {"step": "cyclo[C(CHCH)CHCHCHCH]* → cyclo[C(CHC)CHCHCHCH]* + H*", "rev-vdW-DF2": [0.0, 0.55, 8.5, 9.3, 9.9], "r²SCAN+rVV10": [-0.05, 0.56, 8.4, 9.3, 9.9], "optB88-vdW": [0.05, 0.62, 7.8, 8.8, 9.4], "RPBE": [0.02, 0.59, 8.0, 9.0, 9.6], "bonds_at_the_saddle": "C–H 1.59 Å", "log10_prefactor": 14.2}, {"step": "cyclo[C(CHC)CHCHCHCH]* → CHCHCHCHCCHC*", "rev-vdW-DF2": [0.27, 1.13, 1.5, 3.5, 4.9], "r²SCAN+rVV10": [0.23, 1.18, 0.9, 3.1, 4.5], "optB88-vdW": [0.34, 1.2, 0.8, 2.9, 4.4], "RPBE": [0.34, 1.2, 0.7, 2.9, 4.4], "bonds_at_the_saddle": "C–C 1.96 Å", "log10_prefactor": 13.5}, {"step": "CHCHCHCHCCHC* → CCHCHCHCCHC* + H*", "rev-vdW-DF2": [-0.17, 0.43, 9.6, 10.3, 10.7], "r²SCAN+rVV10": [-0.29, 0.35, 10.4, 10.9, 11.3], "optB88-vdW": [-0.1, 0.51, 8.8, 9.6, 10.2], "RPBE": [-0.12, 0.49, 9.0, 9.7, 10.3], "bonds_at_the_saddle": "C–H 1.55 Å", "log10_prefactor": 14.0}, {"step": "2 H* → H2*, with no saddle by assumption", "times": "6", "note": "Many starts of H2* fell apart as they relaxed on the learned potential PET-MAD, so the simulation lets it split and rejoin with no saddle, beside any path that has one. DFT didn't test that.", "reaction_energy_eV": {"rev-vdW-DF2": 0.57, "r²SCAN+rVV10": 0.62, "optB88-vdW": 0.53, "RPBE": 0.53}}, {"step": "H2* → H2(g)", "times": "6", "rev-vdW-DF2": [0.47, 0.47, 9.4, 10.2, 10.7], "r²SCAN+rVV10": [0.65, 0.65, 7.4, 8.6, 9.3], "optB88-vdW": [0.39, 0.39, 10.3, 10.9, 11.3], "RPBE": [0.22, 0.22, 12.0, 12.3, 12.6], "log10_prefactor": 14.3}, {"step": "Rh* → Rh(s)", "reaction_energy_eV": {"rev-vdW-DF2": -1.55, "r²SCAN+rVV10": -1.62, "optB88-vdW": -1.47, "RPBE": -1.36}}]}, {"dose": "O2", "sum": "CCHCHCHCCHCHC* + CCHCHCHCCHC* + 81/4 O2(g) → 15 CO2(g) + 9/2 H2O(g) + 6 O*", "steps": [{"step": "CCHCHCHCCHCHC* → CCHCHCHC* + CHCHC*", "rev-vdW-DF2": [0.22, 1.32, 0.3, 2.7, 4.4], "r²SCAN+rVV10": [0.16, 1.37, -0.3, 2.2, 4.0], "optB88-vdW": [0.2, 1.28, 0.7, 3.0, 4.7], "RPBE": [0.06, 1.23, 1.3, 3.5, 5.1], "bonds_at_the_saddle": "C–C 2.01 Å", "log10_prefactor": 14.3}, {"step": "O2(g) → O2*", "times": "81/4", "rev-vdW-DF2": [-1.7, 0.0, 5.2, 5.1, 5.1], "r²SCAN+rVV10": [-1.71, 0.0, 5.2, 5.1, 5.1], "optB88-vdW": [-1.73, 0.0, 5.2, 5.1, 5.1], "RPBE": [-0.92, 0.0, 5.2, 5.1, 5.1]}, {"step": "O2* → 2 O*", "times": "81/4", "rev-vdW-DF2": [-2.72, 0.09, 12.3, 12.4, 12.5], "r²SCAN+rVV10": [-2.93, 0.15, 11.6, 11.9, 12.0], "optB88-vdW": [-2.72, 0.08, 12.4, 12.5, 12.6], "RPBE": [-2.58, 0.11, 12.0, 12.2, 12.3], "bonds_at_the_saddle": "O–O 1.65 Å", "log10_prefactor": 13.2}, {"step": "CCHCHCHCCHC* + O* → CCHCCHCHCHCO*", "rev-vdW-DF2": [0.11, 1.67, -4.5, -1.4, 0.7], "r²SCAN+rVV10": [0.18, 1.84, -6.3, -2.9, -0.5], "optB88-vdW": [0.1, 1.68, -4.6, -1.5, 0.7], "RPBE": [0.03, 1.68, -4.6, -1.5, 0.7], "bonds_at_the_saddle": "C–O 1.91 Å", "log10_prefactor": 13.3}, {"step": "CCHCCHCHCHCO* → CHCHCHCCHC* + CO*", "rev-vdW-DF2": [-0.47, 0.75, 6.4, 7.8, 8.7], "r²SCAN+rVV10": [-0.46, 0.83, 5.6, 7.0, 8.1], "optB88-vdW": [-0.41, 0.74, 6.6, 7.9, 8.8], "RPBE": [-0.6, 0.54, 8.6, 9.6, 10.2], "bonds_at_the_saddle": "C–C 1.81 Å", "log10_prefactor": 14.3}, {"step": "CHCHCHCCHC* → CCHCHCCHC* + H*", "rev-vdW-DF2": [-0.27, 0.34, 10.7, 11.1, 11.5], "r²SCAN+rVV10": [-0.34, 0.31, 10.9, 11.4, 11.7], "optB88-vdW": [-0.22, 0.39, 10.1, 10.6, 11.0], "RPBE": [-0.24, 0.37, 10.3, 10.8, 11.2], "bonds_at_the_saddle": "C–H 1.56 Å", "log10_prefactor": 14.1}, {"step": "CCHCHCCHC* + O* → CCHCHC(O)CHC*", "rev-vdW-DF2": [0.36, 1.25, 0.0, 2.3, 4.0], "r²SCAN+rVV10": [0.38, 1.45, -2.2, 0.5, 2.4], "optB88-vdW": [0.33, 1.14, 1.1, 3.2, 4.8], "RPBE": [0.3, 1.11, 1.4, 3.5, 4.9], "bonds_at_the_saddle": "C–O 2.02 Å", "log10_prefactor": 13.2}, {"step": "CCHCHC(O)CHC* → CCHCO* + CHCHC*", "rev-vdW-DF2": [0.11, 0.86, 4.7, 6.3, 7.4], "r²SCAN+rVV10": [0.06, 0.98, 3.4, 5.2, 6.5], "optB88-vdW": [0.14, 0.84, 5.0, 6.5, 7.6], "RPBE": [0.04, 0.66, 6.9, 8.1, 8.9], "bonds_at_the_saddle": "C–C 1.93 Å", "log10_prefactor": 13.9}, {"step": "CCHCO* → CHC* + CO*", "rev-vdW-DF2": [-0.61, 0.63, 8.0, 9.1, 9.9], "r²SCAN+rVV10": [-0.65, 0.71, 7.1, 8.4, 9.3], "optB88-vdW": [-0.57, 0.55, 8.8, 9.8, 10.5], "RPBE": [-0.71, 0.41, 10.3, 11.0, 11.6], "bonds_at_the_saddle": "C–C 2.02 Å", "log10_prefactor": 14.7}, {"step": "CCHCHCHC* + O* → CCHCHCHCO*", "rev-vdW-DF2": [0.28, 1.66, -4.6, -1.5, 0.6], "r²SCAN+rVV10": [0.32, 1.81, -6.2, -2.8, -0.5], "optB88-vdW": [0.32, 1.68, -4.8, -1.7, 0.5], "RPBE": [0.29, 1.7, -5.0, -1.9, 0.4], "bonds_at_the_saddle": "C–O 1.89 Å", "log10_prefactor": 13.1}, {"step": "CCHCHCHCO* → CHCHCHC* + CO*", "rev-vdW-DF2": [-0.66, 0.7, 6.7, 8.0, 8.8], "r²SCAN+rVV10": [-0.68, 0.77, 6.0, 7.3, 8.3], "optB88-vdW": [-0.6, 0.71, 6.6, 7.9, 8.8], "RPBE": [-0.77, 0.53, 8.6, 9.5, 10.1], "bonds_at_the_saddle": "C–C 1.82 Å", "log10_prefactor": 14.1}, {"step": "CHCHCHC* → CCHCHC* + H*", "rev-vdW-DF2": [-0.25, 0.33, 10.8, 11.2, 11.5], "r²SCAN+rVV10": [-0.31, 0.3, 11.0, 11.4, 11.7], "optB88-vdW": [-0.21, 0.38, 10.2, 10.7, 11.1], "RPBE": [-0.23, 0.36, 10.4, 10.9, 11.3], "bonds_at_the_saddle": "C–H 1.57 Å", "log10_prefactor": 14.1}, {"step": "CCHCHC* + O* → CCHCHCO*", "rev-vdW-DF2": [0.0, 1.73, -4.7, -1.5, 0.8], "r²SCAN+rVV10": [0.07, 1.94, -6.9, -3.3, -0.8], "optB88-vdW": [-0.02, 1.65, -3.8, -0.8, 1.4], "RPBE": [-0.1, 1.61, -3.4, -0.4, 1.7], "bonds_at_the_saddle": "C–O 1.89 Å", "log10_prefactor": 13.8}, {"step": "CCHCHCO* → CHCHC* + CO*", "rev-vdW-DF2": [-0.43, 0.87, 4.9, 6.5, 7.6], "r²SCAN+rVV10": [-0.47, 0.92, 4.3, 6.0, 7.2], "optB88-vdW": [-0.42, 0.87, 4.9, 6.5, 7.6], "RPBE": [-0.56, 0.68, 6.9, 8.1, 9.0], "bonds_at_the_saddle": "C–C 1.80 Å", "log10_prefactor": 14.1}, {"step": "CHCHC* → CCHC* + H*", "times": "3", "rev-vdW-DF2": [0.23, 0.75, 6.4, 7.6, 8.4], "r²SCAN+rVV10": [0.19, 0.75, 6.4, 7.6, 8.4], "optB88-vdW": [0.32, 0.84, 5.5, 6.8, 7.8], "RPBE": [0.29, 0.81, 5.8, 7.1, 8.0], "bonds_at_the_saddle": "C–H 1.63 Å", "log10_prefactor": 14.2}, {"step": "CCHC* → CHC* + C*", "times": "3", "rev-vdW-DF2": [-0.02, 1.13, 2.1, 4.2, 5.6], "r²SCAN+rVV10": [-0.18, 1.13, 2.2, 4.2, 5.6], "optB88-vdW": [0.04, 1.13, 2.2, 4.2, 5.6], "RPBE": [0.07, 1.18, 1.6, 3.7, 5.2], "bonds_at_the_saddle": "C–C 2.15 Å", "log10_prefactor": 14.1}, {"step": "CHC* → CH* + C*", "times": "4", "rev-vdW-DF2": [-0.45, 0.87, 3.6, 5.2, 6.3], "r²SCAN+rVV10": [-0.57, 0.85, 3.9, 5.4, 6.5], "optB88-vdW": [-0.45, 0.86, 3.7, 5.2, 6.3], "RPBE": [-0.42, 0.87, 3.6, 5.1, 6.3], "bonds_at_the_saddle": "C–C 2.29 Å", "log10_prefactor": 12.8}, {"step": "CH* + O* → HCO*", "times": "4", "rev-vdW-DF2": [0.4, 1.68, -4.6, -1.5, 0.7], "r²SCAN+rVV10": [0.52, 1.84, -6.3, -2.9, -0.4], "optB88-vdW": [0.36, 1.69, -4.6, -1.5, 0.7], "RPBE": [0.28, 1.66, -4.4, -1.3, 0.9], "bonds_at_the_saddle": "C–O 1.81 Å", "log10_prefactor": 13.3}, {"step": "HCO* → CO* + H*", "times": "4", "rev-vdW-DF2": [-1.08, 0.34, 10.3, 10.8, 11.2], "r²SCAN+rVV10": [-1.15, 0.31, 10.7, 11.2, 11.5], "optB88-vdW": [-1.01, 0.39, 9.8, 10.4, 10.9], "RPBE": [-1.15, 0.35, 10.2, 10.8, 11.2], "bonds_at_the_saddle": "C–H 1.19 Å", "log10_prefactor": 13.9}, {"step": "C* + O* → CO*", "times": "7", "rev-vdW-DF2": [-0.96, 1.84, -6.1, -2.7, -0.3], "r²SCAN+rVV10": [-0.79, 2.03, -8.2, -4.4, -1.8], "optB88-vdW": [-1.0, 1.84, -6.1, -2.7, -0.3], "RPBE": [-1.24, 1.8, -5.7, -2.4, 0.0], "bonds_at_the_saddle": "C–O 1.86 Å", "log10_prefactor": 13.5}, {"step": "CO* + O* → CO2*", "times": "15", "rev-vdW-DF2": [0.95, 1.43, -2.1, 0.6, 2.5], "r²SCAN+rVV10": [1.12, 1.54, -3.2, -0.3, 1.7], "optB88-vdW": [0.86, 1.39, -1.6, 1.0, 2.9], "RPBE": [0.38, 1.36, -1.2, 1.3, 3.1], "bonds_at_the_saddle": "O–C 1.78 Å", "log10_prefactor": 13.2}, {"step": "CO2* → CO2(g)", "times": "15", "rev-vdW-DF2": [0.17, 0.17, 12.3, 12.4, 12.5], "r²SCAN+rVV10": [0.27, 0.27, 11.3, 11.6, 11.8], "optB88-vdW": [0.23, 0.23, 11.7, 11.9, 12.1], "RPBE": [-0.11, 0.0, 13.0, 13.1, 13.1], "log10_prefactor": 14.0}, {"step": "H* + O* → OH*", "times": "9", "rev-vdW-DF2": [0.29, 1.29, 0.6, 2.9, 4.5], "r²SCAN+rVV10": [0.29, 1.4, -0.6, 1.9, 3.7], "optB88-vdW": [0.25, 1.3, 0.4, 2.8, 4.4], "RPBE": [0.3, 1.27, 0.8, 3.1, 4.7], "bonds_at_the_saddle": "O–H 1.36 Å", "log10_prefactor": 14.2}, {"step": "2 OH* → H2O* + O*", "times": "9/2", "rev-vdW-DF2": [-0.26, 0.11, 12.1, 12.2, 12.2], "r²SCAN+rVV10": [-0.11, 0.26, 10.5, 10.9, 11.1], "optB88-vdW": [-0.26, 0.11, 12.1, 12.2, 12.2], "RPBE": [-0.53, 0.0, 13.0, 13.1, 13.1], "bonds_at_the_saddle": "O–H 1.32 Å, H–O 1.14 Å", "log10_prefactor": 13.2}, {"step": "H2O* → H2O(g)", "times": "9/2", "rev-vdW-DF2": [0.5, 0.5, 10.1, 10.8, 11.3], "r²SCAN+rVV10": [0.64, 0.64, 8.6, 9.6, 10.2], "optB88-vdW": [0.51, 0.51, 10.0, 10.7, 11.2], "RPBE": [0.08, 0.08, 13.0, 13.1, 13.1], "log10_prefactor": 15.2}]}, {"dose": "H2", "sum": "6 H2(g) + 6 O* → 6 H2O(g)", "steps": [{"step": "H2(g) → H2*", "times": "6", "rev-vdW-DF2": [-0.47, 0.0, 5.8, 5.7, 5.7], "r²SCAN+rVV10": [-0.65, 0.0, 5.8, 5.7, 5.7], "optB88-vdW": [-0.39, 0.0, 5.8, 5.7, 5.7], "RPBE": [-0.22, 0.0, 5.8, 5.7, 5.7]}, {"step": "H2* → 2 H*", "times": "6", "rev-vdW-DF2": [-0.57, 0.02, 13.0, 13.1, 13.1], "r²SCAN+rVV10": [-0.62, 0.01, 13.0, 13.1, 13.1], "optB88-vdW": [-0.53, 0.04, 13.0, 13.1, 13.1], "RPBE": [-0.53, 0.03, 13.0, 13.1, 13.1], "bonds_at_the_saddle": "H–H 1.17 Å", "log10_prefactor": 13.3}, {"step": "H* + O* → OH*", "times": "12", "values": "as above"}, {"step": "2 OH* → H2O* + O*", "times": "6", "values": "as above"}, {"step": "H2O* → H2O(g)", "times": "6", "values": "as above"}]}]}, "competing_reactions": {"fastest_steps_of_each_reactant_and_ligand": {"Rh(EtCp)(cod)*": [{"step": "Rh(EtCp)(cod)* → Rh(cyclo[C(CHCH3)CHCHCHCH])(cod)* + H*", "values": "as above"}, {"step": "Rh(EtCp)(cod)* → Rh(cyclo[CH2CH2CHCHCH2CHCHCH])(EtCp)* + H*", "rev-vdW-DF2": [-1.77, 0.65, 7.1, 8.1, 8.8], "r²SCAN+rVV10": [-2.12, 0.65, 7.1, 8.1, 8.8], "optB88-vdW": [-1.59, 0.65, 7.0, 8.0, 8.7], "RPBE": [-0.25, 0.82, 5.3, 6.6, 7.5], "bonds_at_the_saddle": "C–H 1.57 Å", "log10_prefactor": 13.8}, {"step": "Rh(EtCp)(cod)* → Rh(cod)* + (EtCp)*", "note": "Its top isn't a converged saddle, but is held where a learned potential's was.", "rev-vdW-DF2": [-2.12, 0.65, 5.8, 6.9, 7.8], "r²SCAN+rVV10": [-2.32, 0.65, 5.7, 6.9, 7.7], "optB88-vdW": [-2.09, 0.7, 5.2, 6.5, 7.4], "RPBE": [-1.4, 0.75, 4.7, 6.0, 7.0], "log10_prefactor": 12.6}, {"step": "Rh(EtCp)(cod)* → Rh(EtCp)(cod)(g)", "rev-vdW-DF2": [1.56, 1.56, 1.2, 4.0, 6.0], "r²SCAN+rVV10": [1.96, 1.96, -3.0, 0.5, 3.0], "optB88-vdW": [1.63, 1.63, 0.5, 3.5, 5.5], "RPBE": [-0.37, 0.0, 13.0, 13.1, 13.1], "log10_prefactor": 17.8}], "O2*": [{"step": "O2* → 2 O*", "values": "as above"}, {"step": "O2* → O2(g)", "rev-vdW-DF2": [1.7, 1.7, -1.0, 2.1, 4.2], "r²SCAN+rVV10": [1.71, 1.71, -1.1, 2.0, 4.1], "optB88-vdW": [1.73, 1.73, -1.3, 1.8, 3.9], "RPBE": [0.92, 0.92, 7.3, 8.9, 10.0], "log10_prefactor": 17.0}], "H2*": [{"step": "H2* → 2 H*", "values": "as above"}, {"step": "H2* → H2(g)", "values": "as above"}], "(EtCp)*": [{"step": "(EtCp)* → cyclo[C(CHCH3)CHCHCHCH]* + H*", "rev-vdW-DF2": [-0.46, 0.34, 10.3, 10.8, 11.2], "r²SCAN+rVV10": [-0.56, 0.31, 10.7, 11.1, 11.4], "optB88-vdW": [-0.39, 0.43, 9.4, 10.1, 10.5], "RPBE": [-0.27, 0.48, 8.9, 9.7, 10.2], "bonds_at_the_saddle": "C–H 1.42 Å", "log10_prefactor": 13.8}, {"step": "(EtCp)* + O* → cyclo[C(CHCH3)CHCHCHCH]* + OH*", "rev-vdW-DF2": [-0.17, 1.08, 2.7, 4.5, 5.8], "r²SCAN+rVV10": [-0.27, 1.16, 1.8, 3.8, 5.2], "optB88-vdW": [-0.14, 1.08, 2.7, 4.5, 5.8], "RPBE": [0.03, 1.02, 3.3, 5.0, 6.2], "bonds_at_the_saddle": "C–H 1.44 Å, H–O 1.14 Å", "log10_prefactor": 14.0}], "cod*": [{"step": "cod* → cyclo[CH2CH2CHCHCH2CHCHCH]* + H*", "rev-vdW-DF2": [-0.63, 0.23, 11.5, 11.7, 11.9], "r²SCAN+rVV10": [-0.7, 0.22, 11.5, 11.7, 11.9], "optB88-vdW": [-0.54, 0.31, 10.6, 11.0, 11.3], "RPBE": [-0.46, 0.35, 10.1, 10.6, 11.0], "bonds_at_the_saddle": "C–H 1.33 Å", "log10_prefactor": 13.7}, {"step": "cod* + O* → cyclo[CH2CH2CHCHCH2CHCHCH]* + OH*", "rev-vdW-DF2": [-0.34, 1.02, 3.6, 5.3, 6.5], "r²SCAN+rVV10": [-0.41, 1.09, 2.9, 4.7, 6.0], "optB88-vdW": [-0.29, 1.12, 2.6, 4.4, 5.8], "RPBE": [-0.16, 1.18, 1.9, 3.9, 5.3], "bonds_at_the_saddle": "C–H 1.42 Å, H–O 1.44 Å", "log10_prefactor": 14.3}, {"step": "cod* → cod(g)", "rev-vdW-DF2": [2.06, 2.06, -3.5, 0.4, 3.1], "r²SCAN+rVV10": [2.57, 2.57, -9.0, -4.1, -0.8], "optB88-vdW": [1.95, 1.95, -2.3, 1.3, 3.9], "RPBE": [-0.06, 0.0, 13.0, 13.1, 13.1], "log10_prefactor": 18.5}]}, "the_precursor_alone": {"about": "One dose and purge of the precursor on the clean face at 400 °C, in rev-vdW-DF2's simulation.", "gases_given_off_less_taken_up_per_nm2": {"H2(g)": 8.6, "Rh(EtCp)(cod)(g)": -1.2}, "left_on_each_nm2": {"CCHCHC(C)CHC*": 1.5, "CCHCHCHC*": 0.98, "CCHCHC*": 0.88}, "one_of_its_routes": "Rh(EtCp)(cod)(g) → Rh(s) + CCHCHC(C)CHC* + 2 CCHCHC* + 7 H2(g)", "steps": [{"step": "Rh(EtCp)(cod)(g) → Rh(EtCp)(cod)*", "values": "as above"}, {"step": "Rh(EtCp)(cod)* → Rh(cyclo[C(CHCH3)CHCHCHCH])(cod)* + H*", "values": "as above"}, {"step": "Rh(cyclo[C(CHCH3)CHCHCHCH])(cod)* → Rh(cod)* + cyclo[C(CHCH3)CHCHCHCH]*", "values": "as above"}, {"step": "Rh(cod)* → Rh(cyclo[CH2CH2CHCHCH2CHCHCH])* + H*", "values": "as above"}, {"step": "Rh(cyclo[CH2CH2CHCHCH2CHCHCH])* → Rh* + cyclo[CH2CH2CHCHCH2CHCHCH]*", "values": "as above"}, {"step": "cyclo[CH2CH2CHCHCH2CHCHCH]* → cyclo[CH2CHCHCHCH2CHCHCH]* + H*", "values": "as above"}, {"step": "cyclo[CH2CHCHCHCH2CHCHCH]* → cyclo[CCHCH2CHCHCHCH2CH]* + H*", "values": "as above"}, {"step": "cyclo[CCHCH2CHCHCHCH2CH]* → cyclo[CCCH2CHCHCHCH2CH]* + H*", "values": "as above"}, {"step": "cyclo[CCCH2CHCHCHCH2CH]* → cyclo[CCCH2CHCHCCH2CH]* + H*", "values": "as above"}, {"step": "cyclo[CCCH2CHCHCCH2CH]* → cyclo[CCCH2CHCHCCHCH]* + H*", "values": "as above"}, {"step": "cyclo[CCCH2CHCHCCHCH]* → cyclo[CCCHCHCCHCHCH]* + H*", "values": "as above"}, {"step": "cyclo[CCCHCHCCHCHCH]* → CCHCHCHCCHCHC*", "values": "as above"}, {"step": "cyclo[C(CHCH3)CHCHCHCH]* → cyclo[C(CHCH2)CHCHCHCH]* + H*", "values": "as above"}, {"step": "cyclo[C(CHCH2)CHCHCHCH]* → cyclo[C(CHCH)CHCHCHCH]* + H*", "values": "as above"}, {"step": "cyclo[C(CHCH)CHCHCHCH]* → cyclo[C(CHC)CHCHCHCH]* + H*", "values": "as above"}, {"step": "CCHCHCHCCHCHC* → CHCHCHC* + CCHCHC*", "rev-vdW-DF2": [0.26, 1.37, -0.4, 2.1, 3.9], "r²SCAN+rVV10": [0.2, 1.45, -1.3, 1.3, 3.2], "optB88-vdW": [0.35, 1.34, -0.1, 2.3, 4.1], "RPBE": [0.24, 1.23, 1.1, 3.3, 4.9], "bonds_at_the_saddle": "C–C 1.98 Å", "log10_prefactor": 14.1}, {"step": "cyclo[C(CHC)CHCHCHCH]* → CHCHCHC(CH)CHC*", "rev-vdW-DF2": [0.55, 1.17, 0.9, 3.0, 4.5], "r²SCAN+rVV10": [0.51, 1.19, 0.7, 2.8, 4.3], "optB88-vdW": [0.66, 1.26, -0.1, 2.2, 3.8], "RPBE": [0.67, 1.26, -0.1, 2.2, 3.8], "bonds_at_the_saddle": "C–C 1.99 Å", "log10_prefactor": 13.3}, {"step": "CHCHCHC(CH)CHC* → CCHCHC(CH)CHC* + H*", "rev-vdW-DF2": [-0.14, 0.44, 9.7, 10.4, 10.8], "r²SCAN+rVV10": [-0.21, 0.41, 10.0, 10.6, 11.0], "optB88-vdW": [-0.07, 0.51, 9.0, 9.8, 10.3], "RPBE": [-0.1, 0.49, 9.2, 9.9, 10.5], "bonds_at_the_saddle": "C–H 1.59 Å", "log10_prefactor": 14.2}, {"step": "CCHCHC(CH)CHC* → CCHCHC(C)CHC* + H*", "rev-vdW-DF2": [-0.15, 0.42, 10.3, 10.9, 11.3], "r²SCAN+rVV10": [-0.17, 0.44, 10.0, 10.7, 11.1], "optB88-vdW": [-0.15, 0.42, 10.2, 10.8, 11.3], "RPBE": [-0.29, 0.3, 11.5, 11.9, 12.2], "bonds_at_the_saddle": "C–H 1.59 Å", "log10_prefactor": 14.6}, {"step": "CHCHCHC* → CCHCHC* + H*", "values": "as above"}, {"step": "2 H* → H2*, with no saddle by assumption", "times": "7", "values": "as above"}, {"step": "H2* → H2(g)", "times": "7", "values": "as above"}, {"step": "Rh* → Rh(s)", "values": "as above"}]}, "by_thermodynamics": {"about": "Each reactant's most favourable overall reaction by itself or with the film, whatever its rate, among the calculated solids and this network's gases, by rev-vdW-DF2's free energy at 300 °C.", "Rh(EtCp)(cod)": {"reaction": "Rh(EtCp)(cod)(g) → Rh(s) + 39/4 C(s) + 21/4 CH4(g)", "electronic energy, and free energy at 200, 300 and 400 °C with each gas at 1 bar, in eV": {"rev-vdW-DF2": [-5.4, -8.44, -9.0, -9.54], "r²SCAN+rVV10": [-5.55, -8.59, -9.15, -9.69], "optB88-vdW": [-5.59, -8.63, -9.19, -9.73], "RPBE": [-4.87, -7.9, -8.46, -9.0]}, "agreement": "The functionals agree on the sign at 300 °C, where they differ by up to 0.73 eV, or 8% of its mean size."}, "O2": {"reaction": "Rh(s) + O2(g) → RhO2(s)", "electronic energy, and free energy at 200, 300 and 400 °C with each gas at 1 bar, in eV": {"rev-vdW-DF2": [-2.83, -1.84, -1.65, -1.45], "r²SCAN+rVV10": [-3.03, -2.04, -1.85, -1.66], "optB88-vdW": [-3.05, -2.07, -1.87, -1.68], "RPBE": [-1.83, -0.85, -0.65, -0.46]}, "agreement": "The functionals agree on the sign at 300 °C, where they differ by up to 1.22 eV, or 81% of its mean size."}, "H2": "none"}, "decomposition_in_the_gas": {"method": "Single points in Gaussian bases in our DFT code, on PBE0-D3(BJ) structures, for the single steps that a search with the learned potential OrbMol-v2 found likeliest. Saddles have transition-state theory's rates, and bonds that break without one a ceiling, from rejoining at every collision. The rates are for 10 Pa of the vapour in 100 Pa of N2, and are forward ones alone, so less is lost where the products rejoin. Surfaces, chains and routes of several steps aren't counted, and can be far faster. Against 5 measured rates of silanes' and aluminium alkyls' eliminations at high pressure, the rates were off by a mean factor of 18.1 in ωB97M-V, 19.8 in PBE0-D3(BJ) and 86.0 in r²SCAN-D4. As free-energy barriers, in ωB97M-V, 8 differences between them of over 0.2 eV (0.68 on average) were 29% off, and 100% had the right sign. So ωB97M-V missed our pass mark (tenfold, with differences under 50% off and 85% right in sign). No transition metal's rate was checked, nor the slowing at low pressure. These rates aren't in the simulation.", "Rh(EtCp)(cod)": {"fastest_at_400_°C": "Rh(EtCp)(cod) → Rh(EtCp) + cod", "doubts": ["A cyclic diene can pass its hydrogens to the metal and on to another ligand, or lose them as H2, in several steps, which the total lacks.", "Some of these results are doubtful; see the notes after them."], "log10 of a ceiling on the calculated channels' forward rate per second at 200, 300 and 400 °C": {"ωB97M-V": [-15.5, -9.0, -4.5], "PBE0-D3(BJ)": [-16.2, -10.0, -5.5], "r²SCAN-D4": [-12.9, -7.2, -3.3], "ωB97M(2)": [-18.1, -11.7, -7.0]}, "notes_on_the_results": {"doubts": ["The fastest channel, Rh(EtCp)(cod) → Rh(EtCp) + cod, needs a change of spin, so its real rate may be lower by many powers of ten.", "ωB97M-V's energy of Rh(EtCp)(cod) → Rh(EtCp) + cod is 54 kJ/mol below CCSD(T)'s 402 (both electronic), so the main value is unsure."]}}, "O2": {"fastest_at_400_°C": "O2 → 2 O", "log10 of a ceiling on the calculated channels' forward rate per second at 200, 300 and 400 °C": {"ωB97M-V": [-48.3, -38.7, -32.0], "PBE0-D3(BJ)": [-49.1, -39.4, -32.5], "r²SCAN-D4": [-51.4, -41.2, -34.1], "ωB97M(2)": [-47.9, -38.4, -31.7], "CCSD(T)": [-45.8, -36.6, -30.2]}}, "H2": {"fastest_at_400_°C": "H2 → 2 H", "log10 of a ceiling on the calculated channels' forward rate per second at 200, 300 and 400 °C": {"ωB97M-V": [-39.8, -31.6, -25.8], "PBE0-D3(BJ)": [-38.0, -30.1, -24.5], "r²SCAN-D4": [-39.4, -31.3, -25.6], "ωB97M(2)": [-39.8, -31.6, -25.8], "CCSD(T)": [-40.2, -31.9, -26.1]}}}}, "simulated_growth": {"about": "Simulated every 25 °C. Growth is the metal's atoms a nm² in the last cycle, and counts from 0.15. It's unlimited, as in chemical vapour deposition, if it's over 30 or if a dose of the precursor by itself still deposits over a quarter as much after 200 to 1,900 s of it, on the shared steps, which lack any traps or routes that this cycle's add. That deposit may then still be changing, by tenfold or more. What one reactant deposits otherwise is named at about that share, and etching is a net loss of the metal. Such rates assume an endless supply of gas. Self-limited growth needn't be saturated, since the cycle may clear the residues that stop a reactant by itself. A window is where growth is self-limited, the metal's share of the deposit is within 9 at.% of the film's, the precursor doesn't go on depositing with its residues, and no foreign solid is named. One is named only if it's favoured at the end of every dose (in unlimited growth, of the precursor's), among the elements and the incomplete set of compounds, nearly all binary, that were calculated. The face also has to hold over one atom a nm² of each of its foreign elements, even if only in whole ligands, so a solid may be favoured within a window too. Of several, the one that gains most for each of its atoms is named, though another may be more stable. Where the cycles swing, and no solid passes that test in all of them, one that passes it in over half of them is named. All four functionals put every checked deposition from a halide, a carbonyl or RuO4 too far uphill, by about half of its enthalpy's mean size, so a lack of growth, or etching, may be false even where they agree.", "doubt": "The precursor's carbon has no sink in the model's main runs, so any that stays shuts the face, and limits the growth by assumption. A lack of deposition by the precursor alone, or a window's upper end, is therefore no sign that it's stable. In the other limit, if its carbon can also become graphite with no barrier, which may be too easy, the precursor alone first goes on depositing at 325 °C in rev-vdW-DF2. Only bare C atoms and chains become graphite, so any other fragments can jam the face, and delay that by over 100 K. RhO2 leaves as fast as its vapour pressure in the model allows at 350 to 400 °C in RPBE. That rate is an upper bound, and the pressure can be several powers of ten off, so any etching, onset or end of growth there is unsure. At 125 °C in optB88-vdW the cycles don't settle, but swing, and their mean is given. Such swings need the model's uniform layer, and may not be real. Up to 400 °C the film is etched as RhO2 in only some functionals (375 to 400 °C in RPBE), so that may be their error. At 375 °C that gas's vapour pressure is about 1e-17 Pa in rev-vdW-DF2, 1e-23 Pa in r²SCAN+rVV10, 1e-18 Pa in optB88-vdW and 1e-5 Pa in RPBE.", "rev-vdW-DF2": {"outcomes": {"50 °C": "no growth of Rh", "75 °C": "no growth of Rh, with solid C favoured", "100 to 125 °C": "no growth of Rh", "150 to 650 °C": "self-limited growth"}, "°C": [100, 150, 200, 250, 300, 350, 400], "Rh in a cycle": [0, 1.1, 1.4, 1.3, 1.3, 1.2, 1.2], "Rh from the precursor alone, with no sink for its carbon": [0, 0, 0, 0, 0, 0, 0], "Rh from the precursor alone, if its residues can form solids, and its carbon graphite, with no barrier": [0, 0, 0, 0.0077, 0, 1.5, 2.5], "C left in broken ligands by its first dose": [17, 21, 21, 20, 20, 19, 19], "at_125_°C_where_the_cycles_give_no_growth": {"left_on_each_nm2": {"CCHC*": 4.9, "O*": 1.4, "CHCHC*": 0.5, "H*": 0.083}, "most_limiting_step": "None was found within a few cycles, but making CH3CH2CH2* + H* → CH3CH2CH3* ten times faster both ways helps later. Over the last 20 of 200 more cycles the mean growth is 0.00025 with that haste, and 0.00017 without. No other step was followed so long."}}, "r²SCAN+rVV10": {"outcomes": {"50 °C": "no growth of Rh, with solid Rh2O3 favoured", "75 to 100 °C": "no growth of Rh", "125 °C": "no growth of Rh, with solid C favoured", "150 °C": "no growth of Rh", "175 to 650 °C": "self-limited growth"}, "°C": [100, 150, 200, 250, 300, 350, 400], "Rh in a cycle": [0, 0, 1.1, 1.4, 1.4, 1.3, 1.3], "Rh from the precursor alone, with no sink for its carbon": [0, 0, 0, 0, 0, 0, 0], "Rh from the precursor alone, if its residues can form solids, and its carbon graphite, with no barrier": [0, 0, 0, 0, 0, 1.1, 2.0], "C left in broken ligands by its first dose": [17, 22, 22, 21, 20, 20, 19], "at_150_°C_where_the_cycles_give_no_growth": {"left_on_each_nm2": {"CCHC*": 2.4, "H*": 1.5, "CHCHC*": 1.2, "O*": 1.1}, "most_limiting_step": "None was confirmed. Making CH3CH2CH2* + H* → CH3CH2CH3* ten times faster both ways raises the growth a few cycles later from 0.00061 to 0.0019, the most of 53 tried that pile up no residue, but that gain fades. Over the last 20 of 200 more cycles the mean growth is 0.0022 with that haste, and 0.0025 without. No other step was followed so long."}}, "optB88-vdW": {"outcomes": {"50 to 100 °C": "no growth of Rh", "125 to 650 °C": "self-limited growth"}, "°C": [100, 150, 200, 250, 300, 350, 400], "Rh in a cycle": [0.01, 1.1, 1.4, 1.3, 1.3, 1.3, 1.3], "Rh from the precursor alone, with no sink for its carbon": [0.017, 0, 0, 0, 0, 0, 0], "Rh from the precursor alone, if its residues can form solids, and its carbon graphite, with no barrier": [0.017, 0, 0, 0, 0, 1.3, 2.7], "where_the_layer_swings_from_cycle_to_cycle_so_that_the_last_ones'_mean_is_given": "125 °C", "C left in broken ligands by its first dose": [17, 19, 21, 20, 20, 19, 19], "at_100_°C_where_the_cycles_give_no_growth": {"left_on_each_nm2": {"O*": 4.0, "CCHC*": 1.4, "CHCHC*": 1.4, "CCHCHCHCCHCHC*": 0.6}, "most_limiting_step": "None was confirmed. Making Rh(cyclo[CH2CH2CHCHCH2CHCHCH])* → Rh* + cyclo[CH2CH2CHCHCH2CHCHCH]* ten times faster both ways raises the growth a few cycles later from 0.01 to 0.059, the most of 28 tried that pile up no residue, but that gain fades. Over the last 20 of 200 more cycles the mean growth is about 0 with that haste, and 2.3e-05 without. No other step was followed so long."}}, "RPBE": {"outcomes": {"50 to 350 °C": "no growth of Rh", "375 to 650 °C": "etching"}, "°C": [100, 150, 200, 250, 300, 350, 400], "Rh in a cycle": [0, 0, 0, 0, 0, -0.073, -1.5], "Rh from the precursor alone, with no sink for its carbon": [0, 0, 0, 0, 0, 0, 0], "Rh from the precursor alone, if its residues can form solids, and its carbon graphite, with no barrier": [0, 0, 0, 0, 0, 0, 0], "C left in broken ligands by its first dose": [0, 0, 0, 0, 0, 0, 0], "at_350_°C_where_the_cycles_give_no_growth": {"left_on_each_nm2": {}}}, "rev-vdW-DF2, if every adsorbate crowds every other": {"50 to 100 °C": "no growth of Rh, with solid RhO2 favoured", "125 to 150 °C": "no growth of Rh, with solid C favoured", "175 to 325 °C": "self-limited growth, with solid C favoured", "350 to 650 °C": "self-limited growth"}}, "one_simulated_cycle": {"about": "Cycle 3 of rev-vdW-DF2's simulation at 275 °C, on each nm². Only the largest amounts are given.", "doses": [{"dose": "Rh(EtCp)(cod)", "gases_given_off_less_taken_up": {"H2(g)": 8.5, "Rh(EtCp)(cod)(g)": -1.3}, "left_after_its_purge": {"CCHCHCHCCHC*": 0.97, "CCHCHC*": 0.83, "CCHCHCHC*": 0.54, "CCHC*": 0.49, "CCHCHCHCCHCHC*": 0.38, "CCHCHC(C)CHC*": 0.34}}, {"dose": "O2", "gases_given_off_less_taken_up": {"O2(g)": -29, "CO2(g)": 20, "H2O(g)": 4.7, "H2(g)": 0.61}, "left_after_its_purge": {"O*": 13}}, {"dose": "H2", "gases_given_off_less_taken_up": {"H2(g)": -13, "H2O(g)": 13}, "left_after_its_purge": {}}]}, "simulated_window_up_to_400_°C": {"rev-vdW-DF2": "150 to 400 °C", "r²SCAN+rVV10": "175 to 400 °C", "optB88-vdW": "125 to 400 °C", "RPBE": "none", "agreement": "The functionals disagree on whether there is one.", "rev-vdW-DF2, if every adsorbate crowds every other": "350 to 400 °C", "rev-vdW-DF2, if the steps whose tops weren't found have no barrier": "150 to 400 °C", "what the precursor's own deposition leaves of each window if its carbon can also become graphite with no barrier": {"rev-vdW-DF2": "150 to 300 °C", "r²SCAN+rVV10": "175 to 325 °C", "optB88-vdW": "125 to 325 °C"}, "caveat": "Within rev-vdW-DF2's window, a long dose of the precursor by itself favours solid C. It might go on decomposing on that solid, which the model can't show, so a real window may end far lower.", "solids_within_a_cycle": "At 275 °C rev-vdW-DF2 favours solid C after Rh(EtCp)(cod), by 0.75 eV an atom; and RhO2 after O2, by 0.39 eV an atom. The model keeps such atoms on top, for another dose to remove, so a real film may be less pure, or that solid."}}